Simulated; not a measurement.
{"formula": "C2H2O4", "space_group": "Pbca", "property": "electric field gradients and quadrupole couplings", "method": {"name": "r²SCAN+rVV10", "program": "dft", "known_error": "In our tests on 74 crystals, 83 quadrupole couplings of various elements lay typically 10% from the measured ones, and within 25% four times in five, though small ones can be far off."}, "notes": ["The gradients are for atoms at rest. Vzz is the tensor's principal value of largest size. A coupling is the size of eQVzz/h, for the isotope's tabulated quadrupole moment Q (Stone, IAEA, INDC(NDS)-0833, 2021). A site's number counts its element's sites in the structure's order.", "Our tests had no ²H. Where water or a CH₃, NH₃ or NH₄ group turns, a measured coupling is an average, and can be far smaller.", "The remaining notes are on the crystal's structure and ground state.", "In a crystal of molecules, the gap in r²SCAN+rVV10 was typically 35 to 45% narrower than by G₀W₀ in our tests."], "values": {"sites": {"C": {"Vzz_1e21_V_per_m2": 3.64, "asymmetry": 0.6}, "H": {"Vzz_1e21_V_per_m2": 2.73, "asymmetry": 0.08, "isotope": "2H", "quadrupole_coupling_size_MHz": 0.188, "highest_NQR_line_MHz": 0.145}, "O1": {"Vzz_1e21_V_per_m2": 12.7, "asymmetry": 0.09, "Vzz_axis": "at 41° to the line to its nearest atom, an H", "isotope": "17O", "quadrupole_coupling_size_MHz": 7.84, "highest_NQR_line_MHz": 2.35}, "O2": {"Vzz_1e21_V_per_m2": -13.9, "asymmetry": 0.21, "Vzz_axis": "at 87° to its shortest bond (to C)", "isotope": "17O", "quadrupole_coupling_size_MHz": 8.59, "highest_NQR_line_MHz": 2.56}}}, "structure": {"cell": {"a": 6.01, "b": 7.546, "c": 6.353}, "sites": [["C", "8c", 0.0826, 0.0585, 0.0606], ["H", "8c", 0.152, 0.1943, 0.5995], ["O", "8c", 0.0422, 0.2254, 0.0293], ["O", "8c", 0.2302, 0.504, 0.6691]], "relaxed_in": "r²SCAN+rVV10", "starting_structure": "a measured one from the Crystallography Open Database"}, "ground_state": {"method": "r²SCAN+rVV10", "program": "dft", "energy_above_hull_meV_per_atom": 95, "magnetic_order": "none"}, "notes_on_the_results": {"notes": ["By Löwdin's projections, O1's p orbital along the axis of Vzz holds 1.36 electrons, and the two across it 1.72 each on average; O2's p orbital along the axis of Vzz holds 1.81 electrons, and the two across it 1.48 each on average. These counts move charge from anions to cations, so they compare only between sites with like neighbours, and to about 0.03 electron. In our tests such counts followed large changes of a gradient, but not always those of about 10%.", "The remaining notes are on the crystal's structure and ground state.", "Its volume ends 8% smaller than in the measured structure from which it began. The calculation leaves out thermal and zero-point expansion."]}, "run_times": {"this_property": ["r²SCAN+rVV10 single point with electric field gradients (32 atoms, 150 k-points): 10 s on 16 vCPUs (AMD EPYC).", "r²SCAN+rVV10 single point (32 atoms, 150 k-points): 12 s on 16 vCPUs (AMD EPYC).", "Together these used 5.9 vCPU-minutes."]}}